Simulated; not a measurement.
{"formula": "Ca3Fe2Hf2SiO12", "space_group": "I4_1/acd", "property": "electric field gradients and quadrupole couplings", "method": {"name": "r²SCAN+U (U = 2.5 eV on Fe)", "program": "dft", "known_error": "In our tests on 74 crystals, none a known magnet or with a U, 83 quadrupole couplings lay typically 10% from the measured ones, but small ones can be far off, and in four salts with nearly degenerate d orbitals Fe's Mössbauer splittings were mostly 1.6 to 3 times too large."}, "notes": ["The gradients are for atoms at rest. Vzz is the tensor's principal value of largest size. A coupling is the size of eQVzz/h, for the isotope's tabulated quadrupole moment Q (Stone, IAEA, INDC(NDS)-0833, 2021). A site's number counts its element's sites in the structure's order.", "Spin–orbit coupling is left out, which can move the gradients at and beside Hf. In our tests it moved some heavy elements' by next to nothing, and Bi's in Bi₂Se₃ by over half.", "The gradients are those of the magnetic state, whose order, uneven filling of the orbitals or slight distortion can give a site a gradient or an asymmetry that the structure's symmetry forbids. Where it makes a site's atoms differ, the largest is given. An NQR line leaves out the hyperfine field of that order, which would split it.", "The remaining notes are on the crystal's structure and ground state.", "In our tests on oxides, the gap in r²SCAN with a U missed measured ones by 0.5 eV on average, and was about as often too wide as too narrow.", "r²SCAN+U can choose the wrong magnetic order, or give one to a crystal that really has none."], "values": {"sites": {"Ca1": {"Vzz_1e21_V_per_m2": 1.32, "asymmetry": 0.26, "isotope": "43Ca", "quadrupole_coupling_size_MHz": 1.3, "highest_NQR_line_MHz": 0.276}, "Ca2": {"Vzz_1e21_V_per_m2": 3.66, "asymmetry": 0.67, "isotope": "43Ca", "quadrupole_coupling_size_MHz": 3.61, "highest_NQR_line_MHz": 0.736}, "Fe": {"Vzz_1e21_V_per_m2": -5.93, "asymmetry": 0.52}, "Hf": {"Vzz_1e21_V_per_m2": 22.2, "asymmetry": 0.54, "isotope": "177Hf", "quadrupole_coupling_size_MHz": 1805, "highest_NQR_line_MHz": 375}, "Si": {"Vzz_1e21_V_per_m2": -0.9, "asymmetry": 0.0}, "O1": {"Vzz_1e21_V_per_m2": 3.36, "asymmetry": 0.31, "Vzz_axis": "towards a neighbouring Fe", "isotope": "17O", "quadrupole_coupling_size_MHz": 2.08, "highest_NQR_line_MHz": 0.612}, "O2": {"Vzz_1e21_V_per_m2": 5.37, "asymmetry": 0.07, "Vzz_axis": "towards a neighbouring Si", "isotope": "17O", "quadrupole_coupling_size_MHz": 3.32, "highest_NQR_line_MHz": 0.996}, "O3": {"Vzz_1e21_V_per_m2": 3.05, "asymmetry": 0.51, "Vzz_axis": "towards a neighbouring Fe", "isotope": "17O", "quadrupole_coupling_size_MHz": 1.89, "highest_NQR_line_MHz": 0.542}}}, "structure": {"origin_choice": 2, "cell": {"a": 12.67, "c": 12.439}, "sites": [["Ca", "8b", 0, 0.25, 0.125], ["Ca", "16e", 0.1244, 0, 0.25], ["Fe", "16e", 0.3742, 0, 0.25], ["Hf", "16c", 0, 0, 0], ["Si", "8a", 0, 0.25, 0.375], ["O", "32g", 0.0279, 0.0584, 0.6523], ["O", "32g", 0.0423, 0.1563, 0.9553], ["O", "32g", 0.1514, 0.0256, 0.4479]], "relaxed_in": "r²SCAN+U (U = 2.5 eV on Fe)", "starting_structure": "a calculated one from the Materials Project"}, "ground_state": {"method": "r²SCAN+U", "program": "dft", "energy_above_hull_meV_per_atom": 0, "magnetic_order": "antiferromagnetic"}, "notes_on_the_results": {"notes": ["By Löwdin's projections, O1's p orbital along the axis of Vzz holds 1.66 electrons, and the two across it 1.72 each on average; O2's p orbital along the axis of Vzz holds 1.62 electrons, and the two across it 1.76 each on average; O3's p orbital along the axis of Vzz holds 1.66 electrons, and the two across it 1.72 each on average. These counts move charge from anions to cations, so they compare only between sites with like neighbours, and to about 0.03 electron. In our tests an imbalance of under 0.2 electron followed the gradient poorly."]}, "run_times": {"this_property": ["r²SCAN+U single point with electric field gradients (80 atoms, 45 k-points, spin-polarised): 6.1 min on 16 vCPUs (Intel Xeon).", "r²SCAN+U single point (80 atoms, 45 k-points, spin-polarised): 8.2 min on 16 vCPUs (Intel Xeon).", "Together these used 3.8 vCPU-hours."]}}